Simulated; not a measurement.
{"formula": "Mg3ZnO4", "space_group": "R-3m", "property": "Seebeck coefficient against doping and temperature", "of": {"carriers": "electrons"}, "method": {"name": "Boltzmann equation at a constant relaxation time, on r²SCAN's bands with spin–orbit coupling", "program": "The DFT code and BoltzTraP2 26.3.1", "known_error": "In our only tests with gaps over 1 eV in r²SCAN, on three oxides and TiCoSb, whose gaps reach 2.2 eV, it fell short of all 14 measured coefficients, typically by a third. Our checks add no k-points between the lines that a note describes, so a value can occasionally be off by several times what they show, above all where many bands cross near an edge, as in a supercell."}, "notes": ["Each mass is that of one parabolic band with as many electrons and the same conductivity or Seebeck coefficient.", "The values without an axis are for grains of all orientations side by side.", "While one sign of carrier conducts, the coefficient depends on how the relaxation time changes with energy, and not on its length. The second set of values has scattering in proportion to the density of states, which in doped crystals missed measurements by more, nearly always falling short, and sometimes had the wrong sign.", "The highest power factor is sought among the dopings of 10¹⁷ to 10²¹ per cm³ that give the coefficient the carriers' own sign, and leave the Fermi level within 0.5 eV of the gap.", "Doping only moves the Fermi level in the static crystal's bands, which is crude at 10²¹ per cm³. Phonon drag and polarons are left out, and whether the crystal can be so doped or so heated isn't calculated.", "The remaining notes are on the crystal's structure and ground state.", "The gap in r²SCAN is typically 20 to 30% too narrow, by our tests."], "caution": "Some of these results are doubtful; see the notes after them.", "values": {"net_doping_per_cm3": [1e+18, 1e+19, 1e+20, 1e+21], "seebeck_coefficient_microvolt_per_K": {"300 K": [-367, -180, -53, null], "600 K": [-458, -264, -100, null], "900 K": [-512, -316, -139, null]}, "seebeck_coefficient_with_scattering_by_density_of_states_microvolt_per_K": {"300 K": [-321, -140, -30, null], "600 K": [-408, -215, -61, null], "900 K": [-458, -263, -90, null]}, "seebeck_coefficient_by_axis_microvolt_per_K": {"a": {"300 K": [-368, -181, -54, null], "600 K": [-460, -266, -104, null], "900 K": [-516, -320, -145, null]}, "c": {"300 K": [-365, -178, -50, null], "600 K": [-453, -258, -92, null], "900 K": [-501, -304, -122, null]}}, "conductivity_over_relaxation_time_1e18_per_ohm_m_s": {"300 K": [0.074, 0.73, 6.7, null], "600 K": [0.07, 0.7, 6.5, null], "900 K": [0.067, 0.66, 6.2, null]}, "conductivity_over_relaxation_time_by_axis_1e18_per_ohm_m_s": {"a": {"300 K": [0.077, 0.76, 7.1, null], "600 K": [0.074, 0.74, 7.0, null], "900 K": [0.072, 0.72, 6.8, null]}, "c": {"300 K": [0.067, 0.65, 5.7, null], "600 K": [0.062, 0.61, 5.4, null], "900 K": [0.057, 0.56, 5.0, null]}}, "fermi_level_above_the_conduction_band_bottom_eV": {"300 K": [-0.04, 0.03, 0.2, null], "600 K": [-0.15, -0.02, 0.18, null], "900 K": [-0.27, -0.08, 0.16, null]}, "conductivity_mass_in_electron_masses": {"300 K": [0.38, 0.39, 0.42, null], "600 K": [0.4, 0.4, 0.43, null], "900 K": [0.42, 0.42, 0.45, null]}, "seebeck_mass_in_electron_masses": {"300 K": [0.37, 0.37, 0.39, null], "600 K": [0.38, 0.38, 0.39, null], "900 K": [0.38, 0.39, 0.39, null]}, "highest_power_factor_over_relaxation_time_1e10_W_per_m_K2_s": {"300 K": 2.5, "600 K": 6.8, "900 K": 12}, "doping_at_that_power_factor_per_cm3": {"300 K": 2e+19, "600 K": 6e+19, "900 K": 1e+20}, "seebeck_coefficient_at_that_power_factor_microvolt_per_K": {"300 K": -135, "600 K": -135, "900 K": -141}, "gap_of_these_bands_eV": 4.12}, "structure": {"cell": {"a": 2.987, "c": 29.208}, "sites": [["Mg", "3a", 0, 0, 0], ["Mg", "6c", 0, 0, 0.2503], ["Zn", "3b", 0, 0, 0.5], ["O", "6c", 0, 0, 0.1237], ["O", "6c", 0, 0, 0.3748]], "relaxed_in": "r²SCAN", "starting_structure": "a calculated one from the Materials Project"}, "ground_state": {"method": "r²SCAN", "program": "dft", "energy_above_hull_meV_per_atom": 26, "magnetic_order": "none"}, "notes_on_the_results": {"notes": ["The bands have a gap of 4.12 eV, against a gap of 4.12 eV without spin–orbit coupling.", "Within 0.3 eV of their bottom, the conduction bands have minima at Γ (one valley).", "The sums count the calculated bands' states within 1.2 eV of the band edges, with BoltzTraP2's limit on the Fermi function's argument (fd._FD_XMAX) set to 60. For the second set, our script finds the mean squared velocity at each energy in bins of 0.005 meV, on up to eight randomly shifted k-meshes.", "BoltzTraP2 interpolated the bands from 414 k-points that symmetry leaves distinct, and misses further points near the edges by about 1 meV. The crystal's lattice planes lie up to 9.7 Å apart, so each k-point near a band edge was put on a line of 12 across the zone, at right angles to those planes. As a check, the sums were repeated with lines of half as many, and with a Fourier series that is smoother from one line to the next, each time with other random shifts. That changes the given tables of Seebeck coefficients and conductivities by 1% or less, with a coefficient's size taken as at least 86 μV/K and at most 500.", "A null Seebeck coefficient at one doping is where the Fermi level would lie over 0.5 eV beyond the gap, which wasn't calculated."]}, "run_times": {"this_property": ["r²SCAN+SOC single point with band energies, 2 runs (8 atoms, 128 k-points): 5 s (bands at 72 k-points) and 5 s (bands at 54 k-points) on 16 vCPUs (AMD EPYC).", "r²SCAN+SOC single point with band energies (8 atoms, 128 k-points, bands at 19 k-points): 10 s on 4 vCPUs (AMD EPYC).", "r²SCAN+SOC single point with band energies, 2 runs (8 atoms, 128 k-points): 20 s (bands at 148 k-points) and 22 s (bands at 147 k-points) on 4 vCPUs (Intel Xeon).", "BoltzTraP2, band interpolation and Boltzmann transport, 3 runs (8 atoms, 10 bands): from 18 s (242 irreducible k-points) to 20 s (414 irreducible k-points) on 4 vCPUs (AMD EPYC), summing to 56 s.", "BoltzTraP2, band interpolation and search for valleys (8 atoms, 10 bands, 125 irreducible k-points): 6 s on 4 vCPUs (Intel Xeon).", "Together these used 10 vCPU-minutes."]}}